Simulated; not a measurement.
{"formula": "CuZn7", "space_group": "P-6m2", "property": "Bader charges", "method": {"name": "r²SCAN, with Bader's analysis of the density", "program": "our DFT code", "known_error": "In our tests on over 100 crystals, our DFT code's and VASP's mean charges of an element differed by 0.01 e in the median, and by about 0.3 e at most, in perchlorates, where our DFT code's match a calculation with all the electrons."}, "notes": ["Sites are numbered by element in the order of the structure's list, and are given only where an element's atoms differ by 0.05 e or more.", "A Bader charge is not an oxidation state: in a salt it's usually smaller, and in an alloy it also counts how the atoms share the space.", "Our own script averages the atoms' charges, and gives any maximum of the density on a bond between two like atoms of a non-metal or metalloid to those atoms.", "Electrons between the atoms, as in an electride, count as an atom's unless the density has a maximum there."], "values": {"mean_charges_e": {"Cu": -0.19, "Zn": 0.03}, "charges_of_unlike_sites_e": {"Zn1": -0.01, "Zn2": 0.03, "Zn3": 0.04}, "mean_basin_volumes_Å3": {"Cu": 13.5, "Zn": 13.6}}, "structure": {"cell": {"a": 5.458, "c": 4.205}, "sites": [["Cu", "1a", 0, 0, 0], ["Zn", "1d", "1/3", "2/3", 0.5], ["Zn", "3j", 0.5004, 0.4996, 0], ["Zn", "3k", 0.8371, 0.1629, 0.5]], "relaxed_in": "r²SCAN", "starting_structure": "a calculated one from the Alexandria database"}, "ground_state": {"method": "r²SCAN", "program": "our DFT code", "energy_above_hull_meV_per_atom": 2, "magnetic_order": "none"}, "run_times": {"this_property": ["Our DFT code, r²SCAN single point with Bader charges (8 atoms, 972 k-points): 26 s on 4 vCPUs (AMD EPYC)."]}}